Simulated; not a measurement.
{"formula": "TiNi2Cu", "space_group": "I4/mmm", "property": "Bader charges", "method": {"name": "r²SCAN, with Bader's analysis of the density", "program": "our DFT code", "known_error": "In our tests on over 100 crystals, our DFT code's and VASP's mean charges of an element differed by 0.01 e in the median, and by about 0.3 e at most, in perchlorates, where our DFT code's match a calculation with all the electrons."}, "notes": ["A Bader charge is not an oxidation state: in a salt it's usually smaller, and in an alloy it also counts how the atoms share the space.", "Our own script averages the atoms' charges, and gives any maximum of the density on a bond between two like atoms of a non-metal or metalloid to those atoms.", "Electrons between the atoms, as in an electride, count as an atom's unless the density has a maximum there."], "values": {"mean_charges_e": {"Ti": 1.44, "Ni": -0.54, "Cu": -0.36}, "mean_basin_volumes_Å3": {"Ti": 9.1, "Ni": 12.8, "Cu": 12.2}}, "structure": {"cell": {"a": 3.657, "c": 7.039}, "sites": [["Ti", "2a", 0, 0, 0], ["Ni", "4d", 0, 0.5, 0.25], ["Cu", "2b", 0, 0, 0.5]], "relaxed_in": "r²SCAN", "starting_structure": "a calculated one from the Alexandria database"}, "ground_state": {"method": "r²SCAN", "program": "our DFT code", "energy_above_hull_meV_per_atom": 9, "magnetic_order": "none"}, "run_times": {"this_property": ["Our DFT code, r²SCAN single point with Bader charges (4 atoms, 4,500 k-points): 25 s on 4 vCPUs (AMD EPYC)."]}}